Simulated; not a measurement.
{"formula": "MgZrIn2", "space_group": "Cmmm", "property": "plasma frequency and Fermi velocity", "method": {"name": "r²SCAN", "program": "The DFT code and BoltzTraP2 26.3.1", "known_error": "In our tests on 28 metals, its plasma frequencies missed the measured ones by 13% in the median and were mostly too high, most of all in the magnets Fe and FeSn, at 1.7 and 2.6 times the measured."}, "notes": ["BoltzTraP2 interpolated the bands from 387 irreducible k-points. The sums over the Fermi surface are at 300 K, without spin–orbit coupling. The plasma frequency is Drude's, unscreened. All electrons are taken to have one mean free path λ, which isn't calculated. Correlations that make electrons heavier are left out."], "values": {"plasma_frequency_eV": 4.86, "rms_fermi_velocity_1e5_m_per_s": 7.39, "resistivity_times_mean_free_path_1e-16_ohm_m2": 16.5, "lowest_plasma_frequency_eV": 3.9, "highest_plasma_frequency_eV": 5.35, "resistivity_times_mean_free_path_along_best_axis_1e-16_ohm_m2": 12.8, "resistivity_times_mean_free_path_along_worst_axis_1e-16_ohm_m2": 25.4}, "structure": {"cell": {"a": 6.312, "b": 8.858, "c": 3.145}, "sites": [["Mg", "2a", 0, 0, 0], ["Zr", "2b", 0.5, 0, 0], ["In", "4f", 0.25, 0.25, 0.5]], "relaxed_in": "r²SCAN", "starting_structure": "a calculated one from the Alexandria database"}, "ground_state": {"method": "r²SCAN", "program": "dft", "energy_above_hull_meV_per_atom": 71, "magnetic_order": "none"}, "notes_on_the_results": {"notes": ["The plasma frequency is 5.35 eV along c, 5.19 along b and 3.90 along a, with a root mean square of 4.86. On their own k-mesh, these sums have 0.36 states per eV and atom at the Fermi level.", "The resistivity times λ is 12.8 × 10⁻¹⁶ Ω m² along c, 15.5 along b and 25.4 along a, with a harmonic mean of 16.5.", "The remaining notes are on the crystal's structure and ground state.", "The crystal lies 71 meV per atom above another structure of this formula, one from Alexandria in space group P4/mmm."]}, "run_times": {"this_property": ["r²SCAN single point with band energies, 3 runs (4 atoms, 540 k-points): from 9 s (bands at 152 k-points) to 20 s (bands at 320 k-points) on 4 vCPUs (Intel Xeon), summing to 40 s.", "BoltzTraP2, band interpolation and Boltzmann transport, 2 runs (4 atoms, 4 bands): 6 s (152 irreducible k-points) and 7 s (387 irreducible k-points) on 4 vCPUs (AMD EPYC).", "Together these used 3.5 vCPU-minutes."]}}